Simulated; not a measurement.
{"formula": "La2NiSn2", "space_group": "C2/m", "property": "optical response and colour of a metal", "method": {"name": "r²SCAN", "program": "dft", "known_error": "In our tests on 21 metals, its reflectance near 633 nm missed the measured one by 4 percentage points in the median, but by 19 to 28 in copper, TiN and AuAl₂, and in an earlier test by 38 in VN."}, "notes": ["The spectrum is that of independent particles, without local fields or spin–orbit coupling. The free electrons' damping isn't calculated, but taken as 0.1 eV. The transitions between bands are smeared by 0.1 eV, and their lifetimes, which would smooth peaks and dips, are left out.", "A reflectance is a flat surface's at normal incidence, and the colour is that of its mirror reflection in daylight. They and ε are means over polarisations. The film is free-standing and has that mean ε, and the sunlight is AM1.5G. The sphere is far smaller than the wavelength, and a value for a range is a mean over photon energy.", "r²SCAN misplaces the f levels of La, so the transitions from or to them are unreliable.", "The lowest plasmon is taken as the first energy at which ε₁ rises through zero with an ε₂ under 2, or under 5 if that zero is sharp. The strongest peak of energy loss can lie far higher. Over 8 eV ε₁ often grazes zero, so the plasmon can be many eV wide, and another zero could have counted. Its energy hasn't been tested against measurement."], "structure": {"cell": {"a": 11.703, "b": 4.461, "c": 11.912, "beta": 117.7}, "sites": [["La", "4i", 0.0915, 0, 0.3898], ["La", "4i", 0.298, 0, 0.8556], ["Ni", "4i", 0.4443, 0, 0.1983], ["Sn", "4i", 0.0488, 0, 0.9095], ["Sn", "4i", 0.3737, 0, 0.3782]], "relaxed_in": "r²SCAN", "starting_structure": "a calculated one from the Alexandria database"}, "values": {"unscreened_plasma_energy_of_free_electrons_eV": 1.63, "least_unscreened_plasma_energy_over_polarisations_eV": 1.37, "polarisation_of_plasmon_and_onset": "in the direction in which the crystal conducts best", "lowest_plasmon_eV": 12.86, "interband_onset_eV": null, "reflectance_percent": {"450 nm": 44, "550 nm": 42, "633 nm": 45, "650 nm": 45}, "permittivity_at_633_nm": {"ε1": 4.5, "ε2": 15}, "interband_ε2": {"0.5 eV": 42, "0.75 eV": 29, "1 eV": 26, "1.25 eV": 22, "1.5 eV": 17, "2 eV": 15, "3 eV": 12, "5 eV": 7.7}, "colour_CIELAB": {"L*": 72, "a*": 1, "b*": 0, "C*": 1}, "sunlight_absorbed_by_an_opaque_piece_percent": 52, "daylight_through_a_10_nm_film_percent": 31, "width_of_hyperbolic_range_eV": 0.0, "absorption_of_a_small_sphere_in_water_um2_per_um3": {"400 to 700 nm": 16, "700 to 1350 nm": 6.3}, "mean_interband_ε2_from_800_to_2500_nm": 26}, "ground_state": {"method": "r²SCAN", "program": "dft", "energy_above_hull_meV_per_atom": 31, "magnetic_order": "none"}, "notes_on_the_results": {"notes": ["The free electrons' plasma energy is 1.63 eV (1.9 along b, 1.6 at 56° from a and 1.4 at 28° from c). The plasmon is given for light polarised in the direction in which the crystal conducts best. That polarisation's ε₁ first rises through zero at 0.53 eV, but with an ε₂ of 34 that is too damped to count as a plasmon. The lowest zero that is sharp, or has little loss, is the plasmon at 12.86 eV.", "For light polarised in the direction in which the crystal conducts best, the ε₂ of the transitions between bands is already over 1 at 0.3 eV, the lowest energy that is looked at, so no onset is given. A clear window, in which it stays under 1 just above the plasmon, is looked for only where the plasmon lies under 5 eV.", "At 633 nm, depending on the polarisation, the reflectance runs from 43 to 47%, a contrast of 4 points.", "The absorption of a small sphere of it in water has no strong, clear peak between 0.5 and 5 eV, but rises to 65 μm² per μm³ by 5 eV. The sphere's plasmon needs ε₁ near −3.5 and a small ε₂.", "From 3.92 eV to 4.76 eV, ε₁ is negative for one polarisation and positive for another, and that is the widest of several such stretches. But to count as hyperbolic it has to be larger in size than ε₂ in both, and no such range is 0.05 eV wide. Within that stretch it comes nearest at 4.60 eV, where ε is −3.4 + 9.6i at 38° from c and 0.64 + 8.6i along b."]}, "run_times": {"this_property": ["r²SCAN single point with independent-particle optics (10 atoms, 240 k-points, 120-point k-mesh for the optics, 203 bands, k·p interpolation between the k-points): 76 s on 16 vCPUs (AMD EPYC)."]}}